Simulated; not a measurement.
{"formula": "C12H32S2Si4", "space_group": "P-1", "property": "orbital make-up of the electronic states", "method": {"name": "r²SCAN+rVV10, with Löwdin's projections of the states", "program": "our DFT code", "known_error": "In our tests on 61 crystals, our DFT code and VASP agreed within 0.05 eV on a centre and 1 point on a share nine times in ten, but another choice of orbitals often changes a share by 10 to 60% of itself, and typically moves a centre by 0.1 eV, or by 0.3 for an early metal's d and 0.7 for a metal's p."}, "notes": ["Our DFT code projects the states on free atoms' orbitals, made orthogonal by Löwdin's method, and our own script averages over energy, so counts and shares are approximate.", "A shell's centre is the mean energy of the middle 80% of its filled states, over all its element's atoms, and its marks are the means around their 10% and 90% points. Its count includes its share of the bonds, so a formally empty shell has one too.", "Energies are from the valence-band top, and states are counted down to −12 eV, or −17 for Si 3p, C 2p and S 3p. A shell may have gaps between its marks, so its centre is a mean and needn't be a level. Weight in a distant band can pull a mark far out, and the centre too.", "The shares of the highest filled and the lowest empty state are means over any states that are degenerate with them. Those within 0.3 eV can differ, since a flatter band nearby can outweigh that state.", "The remaining notes are on the crystal's structure and ground state.", "In a crystal of molecules, the gap in r²SCAN+rVV10 was typically 35 to 45% narrower than by G₀W₀ in our tests."], "caution": "Some of these results are doubtful; see the notes after them.", "values": {"filled_shells": {"Si 3p": {"electrons_per_atom": 2.2, "centre_eV": null, "lower_mark_eV": null, "upper_mark_eV": -1.3}, "C 2p": {"electrons_per_atom": 3.6, "centre_eV": -4.88, "lower_mark_eV": -7.0, "upper_mark_eV": -2.4}, "H 1s": {"electrons_per_atom": 0.6, "centre_eV": -5.26, "lower_mark_eV": -7.0, "upper_mark_eV": -3.1}, "S 3p": {"electrons_per_atom": 4.2, "centre_eV": -2.71, "lower_mark_eV": -8.3, "upper_mark_eV": -0.1}}, "shares_within_0.3_eV_of_the_valence_band_top_percent": {"S 3p": 84, "H 1s": 8, "C 2p": 4, "Si 3p": 2, "the rest": 2}, "shares_within_0.3_eV_of_the_conduction_band_bottom_percent": {"H 1s": 25, "Si 3p": 19, "S 3p": 7, "C 2p": 7, "the rest": 43}, "shares_of_the_highest_filled_state_percent": {"S 3p": 85, "H 1s": 7, "C 2p": 4, "Si 3p": 1, "the rest": 2}, "shares_of_the_lowest_empty_state_percent": {"H 1s": 35, "S 3p": 9, "Si 3p": 8, "C 2p": 6, "the rest": 42}}, "structure": {"cell": {"a": 6.145, "b": 7.845, "c": 11.075, "alpha": 103.46, "beta": 93.32, "gamma": 107.71}, "sites": [["Si", "2i", 0.134, 0.3868, 0.2127], ["Si", "2i", 0.1586, 0.1413, 0.2942], ["C", "2i", 0.0412, 0.556, 0.3307], ["C", "2i", 0.0899, 0.7082, 0.9325], ["C", "2i", 0.1183, 0.9719, 0.6499], ["C", "2i", 0.2291, 0.9614, 0.1703], ["C", "2i", 0.4013, 0.2314, 0.4281], ["C", "2i", 0.421, 0.5116, 0.1716], ["H", "2i", 0.0024, 0.656, 0.286], ["H", "2i", 0.1127, 0.5118, 0.6317], ["H", "2i", 0.1084, 0.0901, 0.6163], ["H", "2i", 0.1789, 0.631, 0.4093], ["H", "2i", 0.154, 0.5991, 0.9499], ["H", "2i", 0.154, 0.8739, 0.5723], ["H", "2i", 0.2348, 0.8193, 0.9165], ["H", "2i", 0.2648, 0.0223, 0.7245], ["H", "2i", 0.3156, 0.8831, 0.2139], ["H", "2i", 0.3468, 0.0333, 0.1138], ["H", "2i", 0.3723, 0.3357, 0.5041], ["H", "2i", 0.4113, 0.6224, 0.1294], ["H", "2i", 0.4201, 0.1195, 0.4666], ["H", "2i", 0.4845, 0.4182, 0.1047], ["H", "2i", 0.4356, 0.7045, 0.6033], ["H", "2i", 0.449, 0.425, 0.7452], ["S", "2i", 0.0284, 0.1936, 0.933]], "relaxed_in": "r²SCAN+rVV10", "starting_structure": "a measured one from the Crystallography Open Database"}, "ground_state": {"method": "r²SCAN+rVV10", "program": "our DFT code", "energy_above_hull_meV_per_atom": 116, "magnetic_order": "none"}, "notes_on_the_results": {"notes": ["Part of Si 3p lies far down, among the s bands, which pull its lower mark down to −12.4 eV, and can pull its centre too, which comes out at −4.19 eV, so neither is given as a value.", "The rest of the states lies in shells that aren't named, such as most elements' outer s, or in no orbital, as between the atoms. At the conduction-band bottom it is so large that the named shells are a poor description.", "The remaining notes are on the crystal's structure and ground state.", "Its volume ends 5% smaller than in the measured structure from which it began. The calculation leaves out thermal and zero-point expansion."]}, "run_times": {"this_property": ["Our DFT code, r²SCAN+rVV10 single point with density of states (50 atoms, 60 k-points, 480-point k-mesh for the density of states): 83 s on 16 vCPUs (AMD EPYC)."]}}